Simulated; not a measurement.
{"formula": "MgCd4S5", "space_group": "I-4", "property": "vacancy", "of": {"defect": "Mg vacancy", "charge": 0}, "method": {"name": "r²SCAN+rVV10 supercell, relaxed in a fixed cell", "program": "dft", "known_error": "In 25 pure metals the vacancy's energy was 0.3 eV from the measured one on average and up to 1.1 eV off, and five vacancies other than O's in compounds with a gap were 0.2 to 1.1 eV too low; no alloy or metallic compound was checked, and of magnetic compounds only two oxides, whose O vacancies were 0.3 and 0.9 eV too high."}, "notes": ["It is in a supercell of 60 atoms that repeats every 10.9 Å.", "In the compound the chemical potential of Mg is at most its element's, and wherever it is lower, the vacancy costs less by as much.", "Only the neutral defect was calculated, though in a crystal with a gap a charged one may cost less.", "The remaining notes are on the crystal's structure and ground state.", "The gap in r²SCAN+rVV10 is typically 20 to 30% too narrow, by our tests."], "caution": "Some of these results are doubtful; see the notes after them.", "values": {"formation_energy_with_its_atom_put_in_its_element_eV": 6.02, "element_as": "hcp Mg (space group P6_3/mmc)", "change_of_net_moment_muB": 0.0}, "structure": {"cell": {"a": 9.181, "c": 5.81}, "sites": [["Mg", "2a", 0, 0, 0], ["Cd", "8g", 0.1005, 0.2981, 0.5008], ["S", "2c", 0, 0.5, 0.25], ["S", "8g", 0.0966, 0.8053, 0.7585]], "relaxed_in": "r²SCAN+rVV10", "starting_structure": "a calculated one, made by putting other elements into a structure from the Materials Project or the Crystallography Open Database and relaxing it with the learned potential PET-OMat"}, "ground_state": {"method": "r²SCAN+rVV10", "program": "dft", "energy_above_hull_meV_per_atom": 14, "magnetic_order": "none"}, "notes_on_the_results": {"notes": ["With no atom moved, it would take 6.54 eV in a run without spin, and perhaps far less with spin.", "Relaxing moves the nearest atoms: 4 S by 0.12 to 0.60 Å inwards. The distances that shorten by 0.4 Å or more, to under 3.6 Å, are 1 S–S from 3.98 to 2.11 Å and 2 S–S from 3.99 to 3.58 Å.", "The crystal's gap in r²SCAN+rVV10 is 1.98 eV, and the vacancy leaves no level deep in it, and no free electrons or holes. Its filled levels lie up to about 0.2 eV above the valence band.", "A learned potential (PET-OMat) gave DFT its first guess. It also pushed the atoms around this vacancy to look for other minima, and the lowest that it reached in that way led DFT to the form that counts. Such a search can miss a still lower one. Two further starting structures for DFT had a new bond between two of the vacancy's anions. Those gave no clearly lower form. Also relaxed: the same site from a starting structure with bonded anions, 0.06 eV higher (its largest move is S's 0.95 Å and its shortest new contact is S–S at 2.11 Å); the same site from its first guess, 0.32 eV higher (its largest move is S's 0.16 Å)."]}, "run_times": {"this_property": ["The learned potential PET-OMat, relaxations of a supercell with a vacancy (59 atoms, 1 defect position): 21 s on 16 vCPUs (Intel Xeon).", "r²SCAN+rVV10 relaxation in a fixed cell, 6 runs (4 k-points): from 31 s (59 atoms, 4 steps) to 52 s (59 atoms, spin-polarised, 2 steps) on 16 vCPUs (Intel Xeon), summing to 4.2 min.", "r²SCAN+rVV10 single point, 11 runs (59 atoms): from 8 s (4 k-points) to 98 s (18 k-points) on 16 vCPUs (Intel Xeon), summing to 8.7 min.", "r²SCAN+rVV10 single point, 2 runs (10 atoms): 10 s (24 k-points) and 27 s (108 k-points) on 4 vCPUs (Intel Xeon).", "Together these used 3.6 vCPU-hours.", "Its runs, timed or not, include those on the perfect crystal, but not any shared ones behind its element's energy."]}}